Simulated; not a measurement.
{"reaction": "SnCl3(O2CH) → SnHCl3 + CO2", "what": "β-Hydride elimination from O2CH in trichloro(formato)tin, in the gas", "ligands": {"O2CH": "formato"}, "about": "Each species is calculated as one uncharged molecule in vacuum, in its lowest form found, whatever its form in a real solid, liquid or vapour. Molecules are chosen to fill series, and some have never been made.", "series": ["β-Hydride elimination from O2CH in MCl3(O2CH), in the gas", "β-Hydride elimination from X in SnCl3X, in the gas"], "method": {"program": "The DFT code, in Gaussian basis sets, with all electrons and scalar relativity (X2C).", "structures": "Shapes, conformers and spins were searched with the learned potential OrbMol-v2. The lowest few of each spin were then relaxed in PBE0-D3(BJ), which also gave the harmonic vibrations. That used x2c-TZVPPall on C and H, and the energies' basis on other atoms.", "energies": "Single points on those structures, each with a search for lower electronic states, in x2c-TZVPPall (quadruple zeta from K on) with added diffuse functions, and with no counterpoise correction. Open shells are unrestricted, and so is a singlet where that lowers it. Each species has the spin that is lowest in ωB97M-V, which is the main method. ωB97M(2) is a double hybrid.", "CCSD(T)": "On restricted Hartree–Fock orbitals, in x2c-TZVPPall, plus MP2's change on going to x2c-QZVPPall with added diffuse functions. Hf to Hg instead have cc-pwCVTZ-PP and cc-pwCVQZ-PP, with core potentials. The valence is correlated, with any shells just under it, and the rest is frozen. It isn't extrapolated to a complete basis.", "thermal_terms": "An ideal gas at 1 bar, of rigid rotors with PBE0-D3(BJ)'s unscaled harmonic vibrations. The entropy of modes under about 100 cm⁻¹ is damped by Grimme's formula. Only one conformer counts, so entropies and free energies of floppy molecules are rough. All the methods share these terms, and the spin–orbit shift.", "charges_and_bond_orders": "Intrinsic charges and spin populations come from the DFT code's own form of intrinsic atomic orbitals, and bond orders are Wiberg–Mayer indices in similar orbitals.", "spin_orbit_coupling": "Its shift is that of self-consistent two-component PBE0, in a triple-zeta basis with spin–orbit core potentials on heavy atoms. A light degenerate radical has its first-order lowering instead, and a free F, Cl or Br atom has its hydride's shift plus that lowering (an atom's from the DFT code's built-in PBE atom)."}, "check_against_measurements": "This kind of step is unchecked, as the check had no such case. On 16 measured enthalpies of reductive elimination (of H2, CH4, SiH4 or a halogen, mostly from groups 13 and 14), ωB97M-V is off by a mean of 11 kJ/mol (3.7%), and passes the marks that were set beforehand.", "check_of_the_search": "Of 139 random reactions that were searched again, with 2.5 times the effort and other random starts, 0 of 263 species and 2 of 32 saddles came out over 4 kJ/mol lower. The largest fall in a barrier was 41 kJ/mol (13%). The reaction enthalpies moved by a mean of 0.1 kJ/mol (0.04%). That leaves out 1 whose repeat hadn't ended.", "products_less_reactants": {"enthalpy_at_298_K_kJ_per_mol": {"ωB97M-V": 18.0, "PBE0-D3(BJ)": 15.4, "r²SCAN-D4": 20.4, "ωB97M(2)": 17.4, "CCSD(T)": 17.2}, "agreement": "The 5 values agree on its sign. They span 5 kJ/mol, or 28% of ωB97M-V's.", "its_parts_kJ_per_mol": {"ωB97M-V electronic energy": 31.4, "spin–orbit shift": -0.3, "PBE0-D3(BJ) zero-point energy": -14.1, "heating to 298 K": 1.0}, "PBE0-D3(BJ)_entropy_at_298_K_J_per_mol_K": 143, "ωB97M-V_Gibbs_energy_at_1_bar_kJ_per_mol": {"298 K": -25, "500 K": -55, "700 K": -86}, "D3(BJ)_dispersion's_part_of_PBE0's_value_kJ_per_mol": 8.4}, "barrier": {"path": "One step, in the reactant's spin, in which a hydrogen moves from the ligand's β carbon to the centre, through a four-membered ring. No other mechanism was searched, and one may be faster.", "search": "It's the lowest found in 16 tries with the learned potential OrbMol-v2, refined in PBE0-D3(BJ). It was followed downhill to both sides in PBE0-D3(BJ) too.", "check_against_measurements": "This reaction counts as unchecked, as the check had too few cases like it. A check on 9 measured activation energies (of β-hydride elimination from alkyls of B, Al and Ga, and of the decay of SiH4, Si2H6 and GeH4) missed its marks, as only 5 gave a saddle in PBE0. With ωB97M-V added for such saddles, 9 of the same cases give one, and ωB97M-V is off by a mean of 10 kJ/mol (6.3%), and most on Si2H6, whose saddle lies under its products. Its changes between like molecules are 83% off, and too few are clear for a verdict.", "from_the_separate_reactants_to_the_saddle_without_tunnelling": {"enthalpy_at_298_K_kJ_per_mol": {"ωB97M-V": 178.0, "PBE0-D3(BJ)": 160.1, "r²SCAN-D4": 152.8, "ωB97M(2)": 179.2, "CCSD(T)": 179.3}, "agreement": "The 5 values agree on its sign. They span 26 kJ/mol, or 15% of ωB97M-V's.", "its_parts_kJ_per_mol": {"ωB97M-V electronic energy": 192.2, "spin–orbit shift": -0.1, "PBE0-D3(BJ) zero-point energy": -13.9, "heating to 298 K": -0.3}, "PBE0-D3(BJ)_entropy_at_298_K_J_per_mol_K": 0, "ωB97M-V_Gibbs_energy_at_1_bar_kJ_per_mol": {"298 K": 178, "500 K": 178, "700 K": 178}, "D3(BJ)_dispersion's_part_of_PBE0's_value_kJ_per_mol": -0.4}, "saddle_in_PBE0-D3(BJ)": {"imaginary_wavenumber_cm⁻¹": 543, "breaking": [{"bond": "C–H", "length_Å": 1.409, "order": 0.43}, {"bond": "Sn–O", "length_Å": 2.255, "order": 0.26}], "forming": [{"bond": "Sn–H", "length_Å": 1.91, "order": 0.36}], "moving_hydrogen's_intrinsic_charge_e": -0.1, "centre's_intrinsic_charge_e": 1.33, "atoms_Å": "Sn 0.000 0.000 0.000; Cl 0.499 -2.114 -0.818; Cl -0.525 1.230 -1.854; Cl 1.869 0.629 1.156; O -1.281 1.337 1.286; C -1.973 0.381 1.645; O -2.881 0.037 2.298; H -1.444 -0.753 0.998"}}, "rates": {"method": "Transition-state theory for this one path, with no tunnelling or recrossing. It's capped where the step or its reverse would outrun the collisions of hard spheres 5 Å across. It's the forward rate alone, in the high-pressure limit, so a small molecule at a reactor's pressure can be far slower, and a surface far faster. The rates aren't checked against measurements, and an error of 10 kJ/mol changes one 8-fold at 300 °C. The methods share their entropies, whose error can be tenfold too, and isn't in the spread.", "200 °C": {"log10_of_the_rate_per_s": {"ωB97M-V": -6.7, "PBE0-D3(BJ)": -4.7, "r²SCAN-D4": -3.9, "ωB97M(2)": -6.8, "CCSD(T)": -6.8}, "spread_across_methods_in_powers_of_ten": 2.9, "in_ωB97M-V": {"set_by": "the saddle", "ΔH_kJ_per_mol": 178, "log10_of_the_prefactor_of_exp(−ΔH/RT)_per_s": 13.0}}, "300 °C": {"log10_of_the_rate_per_s": {"ωB97M-V": -3.2, "PBE0-D3(BJ)": -1.5, "r²SCAN-D4": -0.9, "ωB97M(2)": -3.3, "CCSD(T)": -3.3}, "spread_across_methods_in_powers_of_ten": 2.4, "in_ωB97M-V": {"set_by": "the saddle", "ΔH_kJ_per_mol": 177, "log10_of_the_prefactor_of_exp(−ΔH/RT)_per_s": 13.0}}, "400 °C": {"log10_of_the_rate_per_s": {"ωB97M-V": -0.7, "PBE0-D3(BJ)": 0.7, "r²SCAN-D4": 1.3, "ωB97M(2)": -0.8, "CCSD(T)": -0.8}, "spread_across_methods_in_powers_of_ten": 2.1, "in_ωB97M-V": {"set_by": "the saddle", "ΔH_kJ_per_mol": 177, "log10_of_the_prefactor_of_exp(−ΔH/RT)_per_s": 13.1}}}, "species": [{"species": "SnCl3(O2CH)", "name": "trichloro(formato)tin", "formula": "CHCl3O2Sn", "spin": "singlet", "starts_relaxed": {"by the learned potential": 24, "by DFT, until clearly higher": 3}, "in_PBE0-D3(BJ)": {"bonds_to_the_centre": [{"ligand": "Cl", "count": 2, "distances_Å": {"Sn–Cl": 2.292}, "bond_order": 0.86, "relaxed_force_constant_N_per_m": 244, "ligand's_intrinsic_charge_e": -0.33}, {"ligand": "Cl", "count": 1, "distances_Å": {"Sn–Cl": 2.307}, "bond_order": 0.82, "relaxed_force_constant_N_per_m": 234, "ligand's_intrinsic_charge_e": -0.35}, {"ligand": "O2CH", "count": 1, "binds": "by 2 of its 2 possible donor atoms", "distances_Å": {"Sn–O": [2.105, 2.305]}, "sum_of_those_bonds'_orders": 0.71, "ligand's_intrinsic_charge_e": -0.42}], "angles_degrees": {"Cl–Sn–Cl": [104, 117], "Cl–Sn–O": [90, 94, 116, 153], "O–Sn–O": [59]}, "centre's_charge_e": {"intrinsic": 1.43, "Bader": 2.2}, "dipole_moment_D": 2.75, "highest_filled_level_eV": -9.34, "orbital_gap_eV": 6.48, "zero_point_energy_kJ_per_mol": 72.9, "entropy_at_298_K_J_per_mol_K": 414, "strongest_harmonic_infrared_bands_[cm⁻¹,km/mol]": [[386, 75], [411, 112], [1292, 58], [1394, 108], [1647, 251]], "atoms_Å": "Sn 0.000 0.000 0.000; Cl 0.453 -2.098 -0.805; Cl -0.936 1.497 -1.463; Cl 2.077 0.888 0.468; O -0.654 0.113 1.998; C -1.810 -0.376 1.757; O -2.111 -0.703 0.604; H -2.506 -0.491 2.593"}}, {"species": "SnHCl3", "name": "trichlorohydridotin", "formula": "HCl3Sn", "spin": "singlet", "starts_relaxed": {"by the learned potential": 16, "by DFT, until clearly higher": 3}, "in_PBE0-D3(BJ)": {"bonds_to_the_centre": [{"ligand": "H", "count": 1, "distances_Å": {"Sn–H": 1.694}, "bond_order": 0.86, "relaxed_force_constant_N_per_m": 234, "ligand's_intrinsic_charge_e": -0.12}, {"ligand": "Cl", "count": 3, "distances_Å": {"Sn–Cl": 2.302}, "bond_order": 0.85, "relaxed_force_constant_N_per_m": 241, "ligand's_intrinsic_charge_e": -0.35}], "angles_degrees": {"Cl–Sn–Cl": [107], "Cl–Sn–H": [112]}, "centre's_charge_e": {"intrinsic": 1.18, "Bader": 1.91}, "dipole_moment_D": 2.01, "highest_filled_level_eV": -9.43, "orbital_gap_eV": 7.14, "zero_point_energy_kJ_per_mol": 27.5, "entropy_at_298_K_J_per_mol_K": 344, "strongest_harmonic_infrared_bands_[cm⁻¹,km/mol]": [[130, 10], [379, 12], [391, 166], [550, 106], [1995, 54]], "atoms_Å": "Sn 0.000 0.000 0.000; H 0.403 -1.642 0.093; Cl 0.072 0.768 -2.169; Cl 1.448 1.296 1.235; Cl -2.123 0.397 0.797"}}, {"species": "CO2", "name": "carbon dioxide", "formula": "CO2", "smiles": "O=C=O", "spin": "singlet"}], "run_times": ["search over shapes, conformers and spins, with the learned potential OrbMol-v2, 3 runs (3 to 8 atoms): 7 to 39 s each on 4 vCPUs (AMD EPYC).", "PBE0-D3(BJ) relaxations and vibrations, in the DFT code, 3 runs (3 to 8 atoms): 24 to 617 s each on 4 vCPUs (AMD EPYC).", "single points in four functionals, with PBE0's charges and bond orders, in the DFT code, 4 runs (3 to 8 atoms): 18 to 119 s each on 4 vCPUs (AMD EPYC).", "PBE0 single points without and with spin–orbit coupling, in the DFT code, 4 runs (3 to 8 atoms): 4 to 20 s each on 4 vCPUs (AMD EPYC).", "CCSD(T) in a triple-zeta basis, and MP2 in a quadruple-zeta one, in the DFT code, 2 runs (8 atoms): 60 to 86 s each on 16 vCPUs (AMD EPYC, Intel Xeon).", "CCSD(T) in a triple-zeta basis, and MP2 in a quadruple-zeta one, in the DFT code (5 atoms): 21 s on 8 vCPUs (AMD EPYC).", "CCSD(T) in a triple-zeta basis, and MP2 in a quadruple-zeta one, in the DFT code (3 atoms): 6 s on 4 vCPUs (AMD EPYC).", "search for the saddle point, with the learned potential OrbMol-v2 (8 atoms): 76 s on 4 vCPUs (AMD EPYC).", "PBE0-D3(BJ) saddle search and vibrations, in the DFT code (8 atoms): 827 s on 4 vCPUs (AMD EPYC)."]}